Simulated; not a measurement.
{"fragment": "Ti(CH3)", "formula": "TiCH3", "face": "Al₃Ti(110)", "about": "Part of a network of reactions for the thermal atomic layer deposition of Al3Ti on itself. The slab was cut from the crystal at rev-vdW-DF2's lattice (a = 3.833, c = 8.610 Å), and is 8.1 Å thick, with its lowest 57% of atoms held and Al outermost. In rev-vdW-DF2 it had the lowest surface energy of 23 endings of 9 low-index faces that aren't polar, each in its smallest cell, at chemical potentials midway between those of the film's equilibria with its two neighbouring solids. In rev-vdW-DF2's tests of this slab with Cl, CO and an adatom, a finer k-mesh than the energies' moved an energy of adsorption by up to 0.03 eV (1.9%), a wider cell (where the site was the same) by 0.007 eV (0.5%), and more held layers by 0.07 eV (4.5%), where the percentages are of those energies' mean size.", "method": "Plane-wave PAW DFT. rev-vdW-DF2 made the structures and vibrations, from starts that learned potentials proposed, and r²SCAN+rVV10, optB88-vdW and RPBE are single points on those structures. optB88-vdW is close kin to rev-vdW-DF2, so their agreement shows little, and RPBE has no dispersion, so it binds large fragments too weakly. A star marks what is adsorbed. Each fragment is alone in its cell on a clean face, where a film that grows is crowded and rough. Energies are electronic, with no zero-point energy unless they say so. The slab is Al66Ti18, with its lowest 48 atoms held, in a cell of 1.40 nm² by 25 Å, with a dipole correction. Its k-mesh is 2×2 shifted for structures and 3×3 shifted for energies, which are extrapolated from a Gaussian smearing of 0.2 eV. Each energy had a search for lower electronic states. rev-vdW-DF2's also tested for a magnet, and the other methods have spin only where it found one. Free molecules and solids were relaxed in rev-vdW-DF2 too, in cells and meshes of their own, and each method has one cutoff for them and the slab. Atoms count as bonded within 1.22 times the sum of their covalent radii plus 0.1 Å, and hollows of different stacking aren't told apart. Wavenumbers are with the slab held still, so by the reduced mass the stretch of a bond to one of its atoms is too low, by up to about half where that atom is much the lighter.", "search": "The learned potential PET-MAD relaxed 40 starts, which were made by docking it at random sites. It then tried 16 changes to the lowest. Another learned potential relaxed 96 more starts. DFT relaxed 5 of the proposed structures.", "known_errors": ["Against 9 binding energies of H, O and small molecules on Ru, Rh and Ir, derived from measurements, the mean absolute error was 0.33 eV (29% of the mean size) in rev-vdW-DF2, 0.49 (43%) in r²SCAN+rVV10, 0.33 (29%) in optB88-vdW and 0.29 (25%) in RPBE. In rev-vdW-DF2, all of them were too strong. RPBE's error is mostly that of NH₃ and two alkanes, which it binds too weakly or not at all. In rev-vdW-DF2, 7 differences between them of over 0.2 eV (0.61 on average) were 25% off, and 100% had the right sign. So rev-vdW-DF2 missed our pass mark (0.2 eV and 25%, with differences under 50% off and 85% right in sign). Trends between faces are barely tested. No measured case had a halogen, a precursor or a large ligand, or was on Mo or a compound.", "In all 26 whole reactions that were checked against tabulated enthalpies (of metal halides, carbonyls and RuO₄), all four methods put the way from the gaseous precursor to the film too far uphill, by a mean 1.6 to 1.9 eV a molecule (47% to 57% of the mean size). Their spread doesn't show this error, and how it's shared among the steps is unknown.", "A random 75 early fragments were searched again, about three times as hard and from another seed. In rev-vdW-DF2 that found a state over 0.1 eV lower (3% of a mean formation energy) in 6 of them, by at most 0.8 eV. The larger ones among them had had about 50 to 65 starts on PET-MAD, where later ones have 112."], "formation_energy_eV": {"reaction": "Ti(solid) + CH4(g) → Ti(CH3)* + 0.5 H2(g)", "rev-vdW-DF2": 0.72, "r²SCAN+rVV10": 0.48, "optB88-vdW": 0.7, "RPBE": 0.97, "range": "0.49 eV, 68% of their mean size (0.24 eV without RPBE)", "signs": "agree"}, "in_rev-vdW-DF2": {"bonded": "Ti to 4 Al and 1 Ti; C to 1 Al", "bonds_to_the_slab_Å": {"Ti1–Ti(s)": [2.46], "Ti1–Al(s)": [2.69, 2.78, 2.8, 2.83], "C2–Al(s)": [2.2]}, "own_bonds_Å": {"Ti1–C2": 2.18, "C2–H3": 1.1, "C2–H4": 1.12, "C2–H5": 1.12}, "bader_charge_e": 0.01, "bader_charges_e": {"Ti1": 0.71, "C2": -0.72, "H3": 0.06, "H4": -0.02, "H5": -0.01}, "work_function_eV": {"clean": 4.3, "with_it": 3.95}, "d_band_centre_of_the_bonded_atoms_when_clean_eV": 1.23, "moment_of_the_cell_μB": 1.04, "largest_move_of_a_slab_atom_Å": 0.15, "wavenumbers_cm-1": "102 112 170 202 248 299 378 517 561 1130 1361 1394 2757 2835 3019", "poses_and_their_eV_above_it_on_the_structures_mesh": [["Ti to 4 Al and 1 Ti; C to 1 Al", 0.0], ["Ti to 5 Al; C to 1 Al", 0.14], ["Ti to 5 Al", 0.2], ["Ti to 4 Al and 1 Ti", 0.32]], "structure_Å": "Ti1 0.00 0.00 1.07; C2 1.27 1.36 2.21; H3 1.92 2.15 2.62; H4 0.34 1.40 2.83; H5 1.80 0.39 2.42; Ti(s) 0.03 -0.02 -1.39; Al(s) 1.38 2.12 0.15; Al(s) -1.36 -2.28 0.10; Al(s) -1.39 2.15 -0.01; Al(s) 1.36 -2.23 0.06"}, "run_times": ["a search for a fragment's poses with the learned potential PET-MAD (89 atoms): 129 s on 16 vCPUs (Intel Xeon).", "relaxations with a learned potential, and not DFT (89 atoms): 11 s on one shared H100.", "rev-vdW-DF2 relaxation of a slab, 6 runs (84 to 89 atoms): 22 to 570 s each on 16 vCPUs (AMD EPYC, Intel Xeon).", "rev-vdW-DF2 single point on a slab, with a search for lower electronic states, 3 runs (84 to 89 atoms): 16 to 286 s each on 16 vCPUs (AMD EPYC).", "r²SCAN+rVV10 single point on a slab, with a search for lower electronic states, 2 runs (84 to 89 atoms): 87 to 878 s each on 16 vCPUs (AMD EPYC).", "optB88-vdW single point on a slab, with a search for lower electronic states, 2 runs (84 to 89 atoms): 23 to 230 s each on 16 vCPUs (AMD EPYC).", "RPBE single point on a slab, with a search for lower electronic states, 2 runs (84 to 89 atoms): 21 to 324 s each on 16 vCPUs (AMD EPYC, Intel Xeon).", "rev-vdW-DF2 force constants of an adsorbate by finite differences in the DFT code (89 atoms): 856 s on 16 vCPUs (AMD EPYC)."]}